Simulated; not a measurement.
{"formula": "AuGaSe2", "space_group": "I-42m", "property": "lattice thermal conductivity", "of": {"temperature_K": 600}, "method": {"name": "the phonons' Boltzmann equation by relaxation times, with three-phonon and isotope scattering, and wave-like tunnelling between branches, on forces from r²SCAN+rVV10", "program": "The DFT code and phono3py 4.13, with our own scripts for the force constants", "known_error": "In our tests near 300 K, some in PBEsol, crystals that were too anharmonic for this method or had imaginary modes came out at 0.3 to 4 times the measured value."}, "notes": ["The crystal is taken as perfectly ordered, and any mixing of its elements on one kind of site, as in a solid solution, would usually lower the conductivity, and greatly if their masses differ widely.", "Wavevectors q are in the reciprocal axes of the conventional cell.", "The values leave out spin–orbit coupling.", "The remaining notes are on the crystal's structure and ground state.", "The gap in r²SCAN+rVV10 is typically 20 to 30% too narrow, by our tests."], "caution": "Some of these results are doubtful; see the notes after them.", "values": {"conductivity_W_per_m_K": null}, "structure": {"cell": {"a": 5.609, "c": 13.138}, "sites": [["Au", "4e", 0, 0, 0.1064], ["Ga", "4d", 0, 0.5, 0.25], ["Se", "8i", 0.2023, 0.2023, 0.3616]], "relaxed_in": "r²SCAN+rVV10", "starting_structure": "a calculated one from the Open Quantum Materials Database"}, "ground_state": {"method": "r²SCAN+rVV10", "program": "dft", "energy_above_hull_meV_per_atom": 84, "magnetic_order": "none"}, "notes_on_the_results": {"notes": ["The conductivity isn't settled, since the fitted force constants give imaginary phonons, among them a long sound wave of 3i cm⁻¹ at q = (1/9, 0, 0) (in the Brillouin zone of I-42m), moving the atoms mostly along c, with 46% of its kinetic energy on Au, 38% on Se and 16% on Ga, which may be the fit's error or a real instability.", "With the imaginary modes simply left out, phono3py gives 2.0 W/(m K) at 600 K, as a mean over directions, with principal values from 0.80 to 2.7. That is by relaxation times and tunnelling, and without four-phonon scattering. It may be far off, and counts as no value. In our test in DFT, five real crystals with modes of up to 110i cm⁻¹ came out at 0.3 to 1.9 times their measured conductivities.", "In its harmonic spectrum, by frozen waves, a mode at Γ or on the zone's boundary is too soft, beside the calculation's noise, to be sure of its frequency or that it's real."]}, "run_times": {"this_property": ["Drawing of randomly displaced supercells: 1 s on 4 vCPUs (Intel Xeon).", "r²SCAN+rVV10 single point, 116 runs: from 7 s (32 atoms, 12 k-points) to 49 s (40 atoms, 16 k-points) on 16 vCPUs, summing to 38 min.", "r²SCAN+rVV10 single point, 28 runs (24 atoms): from 36 s to 63 s (both of those: 12 k-points) on 4 vCPUs (Intel Xeon), summing to 24 min.", "r²SCAN DFPT permittivity and Born charges with their ground state (8 atoms, 75 k-points, further k-points of its own for the field's response): 2.7 min on 4 vCPUs (Intel Xeon).", "phono3py, harmonic phonons, after a fit of force constants to given forces (8 atoms, 1,210 q-points): 25 s on 16 vCPUs (Intel Xeon).", "phono3py, phonon Boltzmann transport by relaxation times with three-phonon scattering, after a fit of force constants to given forces (8 atoms, 1,210 q-points): 68 s on 16 vCPUs (Intel Xeon).", "Together these used 12 vCPU-hours."]}}